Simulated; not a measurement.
{"formula": "NbI5", "space_group": "P2_1/c", "property": "relaxed structure and formation energy", "method": {"name": "r²SCAN+rVV10", "program": "dft", "known_error": "On crystals of molecules or chains in our tests, it missed measured formation enthalpies by 0.07 eV per atom and volumes by 3% on average. Its competing phases and elements may have used any of our builds. Put on one zero, their energies agreed within 0.13 meV per atom in nine of ten, but about one magnetic run in fifty ended in another state."}, "notes": ["DFT took every step of the relaxation. No distortion of lower symmetry was looked for, except any that an order of spins or orbitals brings, so the crystal may be unstable against one.", "The values with spin–orbit coupling rest on a further run, with no atom moved. All the others leave it out.", "The hull is built from a list of measured and predicted phases of these elements, in the same method. Most of those were relaxed by a learned potential and then loosely by DFT, which in a few left the potential's cell as it was.", "In our tests the cohesive energies of 22 transition metals missed by 0.4 eV per atom on average, and a compound carries its elements' errors in proportion.", "A label such as I1 counts that element's sites, in the structure's order.", "The formation energy is relative to bcc Nb and solid I₂.", "With spin–orbit coupling a gap in r²SCAN+rVV10 is usually too narrow, so it needn't be nearer the real one than the gap without."], "caution": "Some of these results are doubtful; see the notes after them.", "structure": {"cell": {"a": 10.616, "b": 6.436, "c": 14.05, "beta": 108.76}, "sites": [["Nb", "4e", 0.2179, 0.0058, 0.3071], ["I", "4e", -0.0001, 0.2422, 0.3348], ["I", "4e", 0.1921, 0.2337, 0.1408], ["I", "4e", 0.1921, 0.7401, 0.9559], ["I", "4e", 0.3902, 0.7545, 0.7659], ["I", "4e", 0.3944, 0.2457, 0.9306]], "relaxed_in": "r²SCAN+rVV10", "before_relaxation": {"source": "a calculated one from the Materials Project", "space_group": "P2_1/c", "cell": {"a": 10.846, "b": 6.657, "c": 14.508, "beta": 108.03}, "sites": [["Nb", "4e", 0.219, 0.0202, 0.3137], ["I", "4e", 0.0011, 0.2258, 0.3324], ["I", "4e", 0.1883, 0.218, 0.1454], ["I", "4e", 0.1912, 0.7328, 0.9529], ["I", "4e", 0.3821, 0.7439, 0.7686], ["I", "4e", 0.3932, 0.2424, 0.9281]]}}, "values": {"formation_energy_eV_per_atom": -0.513, "energy_above_hull_meV_per_atom": 13, "cohesive_energy_eV_per_atom": 2.85, "band_gap_eV": 0.69, "gap_is_direct": false, "least_direct_gap_eV": 0.76, "density_g_per_cm3": 5.32, "volume_Å3_per_atom": 37.88, "magnetic_order": "none", "formation_energy_with_spin_orbit_eV_per_atom": -0.506, "band_gap_with_spin_orbit_eV": 0.45, "least_direct_gap_with_spin_orbit_eV": 0.55, "dimensions_of_bonding": 1, "is_polar": false, "nearest_neighbours_Å": {"Nb–I": 2.64}, "neighbours": {"Nb": "6 I at 2.64 to 3.04 Å [NbI₆ octahedron, uneven bonds, angles 84 to 98°]", "I1": "2 Nb at 2.90 and 3.04 Å (133° apart)", "I2": "1 Nb at 2.70 Å", "I3": "1 Nb at 2.71 Å", "I4": "1 Nb at 2.68 Å", "I5": "1 Nb at 2.64 Å"}, "lowest_mixture_of_other_formulas": [{"formula": "NbI4", "space_group": "Cmc2_1", "share_of_atoms": 0.833, "formation_energy_eV_per_atom": -0.575, "structure_is_from": "the Materials Project"}, {"formula": "I2", "share_of_atoms": 0.167}], "energy_above_that_mixture_meV_per_atom": -34}, "measured": ["Measured on NbI5 (phase not stated): band gap 1.0 eV.", "Measured: density 5.11 g/cm³ (monoclinic).", "Measured: density 5.32 g/cm³ (monoclinic, 298 K).", "Measured on NbI5 (phase not stated): formation enthalpy -270 kJ/mol, or -0.466 eV/atom (298 K).", "Measured on NbI5 (phase not stated): formation enthalpy -268.6 kJ/mol, or -0.464 eV/atom (298 K).", "Measured on NbI5 (phase not stated): formation enthalpy -270.47 kJ/mol, or -0.46721 eV/atom (298 K).", "Measured on NbI5 (P-1): volume 37.95 Å³/atom (diffraction)."], "notes_on_the_results": {"notes": ["With a gap as narrow as this crystal's, r²SCAN+rVV10 can put the wrong valley lowest, as it does in Ge.", "Through its 6 I, Nb shares corners with 2 Nb (Nb–I–Nb 133°).", "The strongest bonds, judged by their lengths, form chains, and the shortest contact between those is I–I at 4.00 Å.", "The crystal lies 13 meV per atom above another structure of this formula, a measured one (COD 7221145) in space group P-1. That structure has a formation energy of −0.526 eV per atom and 38.6 Å³ per atom, and is listed with 12 atoms in its primitive cell. On its own mesh of k-points, that structure's gap is 0.9 eV in r²SCAN+rVV10 (a full calculation, which looks between those k-points, may find it up to 1 eV narrower, or closed).", "No moments survive from a start with parallel spins.", "The band gap is indirect, from Γ to the zone-boundary point k = (0.5, 0, 0). The least direct gap lies at the zone-boundary point k = (0.5, 0, 0). Here k is in the reciprocal axes of the conventional cell.", "Its band edges weren't searched for again with spin–orbit coupling, so its gap with that may be too wide.", "At its size, the gap in r²SCAN+rVV10 is typically 20 to 40% too narrow, by our tests, and can be under half the real one."]}, "run_times": {"relaxation_and_ground_state": ["r²SCAN+rVV10 single point, 6 runs (24 atoms): from 9 s (12 k-points, spin-polarised) to 42 s (64 k-points) on 16 vCPUs, summing to 99 s.", "r²SCAN+rVV10 relaxation, 6 runs (24 atoms): from 10 s (9 k-points, 6 steps) to 36 s (24 k-points, 7 steps) on 16 vCPUs, summing to 2.3 min.", "r²SCAN+rVV10 single point with band energies, 4 runs (24 atoms, 32 k-points): from 18 s (bands at 21 k-points) to 49 s (bands at 57 k-points) on 16 vCPUs (Intel Xeon), summing to 1.9 min.", "r²SCAN+rVV10+SOC single point with band energies (24 atoms, 18 k-points, bands at 12 k-points): 34 s on 16 vCPUs (AMD EPYC).", "Together these used 1.7 vCPU-hours."]}}